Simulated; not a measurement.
{"formula": "SrNiIrO6", "space_group": "P312", "property": "band gap", "method": {"name": "HSE06, without phonons or spin–orbit coupling", "program": "dft", "known_error": "In our one test on a magnet of a 4d or 5d metal HSE06's gap was about 2 eV wider than the measured one, and in 44 magnetic insulators of 3d metals it missed by 0.7 eV on average."}, "notes": ["Whether the gap is direct is judged in the zone of the magnetic cell, which is 4 times as large as the crystal's primitive cell and folds its bands.", "If this gap lies between the filled and the empty d levels of Ni, HSE06 may overstate it, since in pyrite it sets such levels over 1 eV farther apart than GW does (Zhang and Jiang, 2021, Front. Chem. 9, 747972).", "Spin–orbit coupling, which is left out, may change this gap.", "An atomic sphere holds only a third to three quarters of a 4d or 5d ion's spin.", "The remaining notes are on the crystal's structure and ground state.", "The magnetic orders were compared without spin–orbit coupling, which is strong on Ir, and can change which is lowest.", "r²SCAN+U can choose the wrong magnetic order, or give one to a crystal that really has none."], "caution": "Some of these results are doubtful; see the notes after them.", "structure": {"cell": {"a": 5.007, "c": 5.425}, "sites": [["Sr", "1a", 0, 0, 0], ["Ni", "1d", "1/3", "2/3", 0.5], ["Ir", "1f", "2/3", "1/3", 0.5], ["O", "6l", 0.3677, -0.0084, 0.6923]], "relaxed_in": "r²SCAN+U (U = 2.4 eV on Ni)", "starting_structure": "a calculated one from the Alexandria database"}, "values": {"band_gap_eV": 1.83, "gap_type": "indirect", "least_direct_gap_eV": 1.9, "band_gap_with_spin_orbit_eV": null, "sizes_of_the_largest_moments_within_atomic_spheres_μB": {"Ir": 1.16, "O": 0.21}}, "ground_state": {"method": "r²SCAN+U", "program": "dft", "energy_above_hull_meV_per_atom": 54, "band_gap_eV": 0.62, "band_gap_with_spin_orbit_eV": 0.56, "magnetic_order": "antiferromagnetic"}, "notes_on_the_results": {"notes": ["HSE06 can hold up moments and open a false gap in a compound of a 4d or 5d metal that is really a metal, as many ruthenates and molybdates are.", "HSE06 with spin–orbit coupling isn't set up here for magnets. The change that the coupling makes in r²SCAN+U would leave a gap of 1.76 eV, but what it does to this partly filled shell there needn't hold in HSE06.", "The remaining notes are on the crystal's structure and ground state.", "In its magnetic order, a distortion shifts atoms by up to 0.01 Å, which is averaged out in the structure that is given."]}, "run_times": {"this_property": ["HSE06 single point with band energies (36 atoms, 16 k-points, bands at 5 k-points, spin-polarised): 3.5 min on 16 vCPUs (AMD EPYC)."]}}